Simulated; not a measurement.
{"formula": "SrAs2O6", "space_group": "P-31m", "property": "point defect", "of": {"defect": "Li on Sr's site"}, "method": {"name": "HSE06 supercell at one k-point, with the atoms held where r²SCAN left them after a search in PBEsol, and corrected for its size", "program": "VASP 6.6.1, with our DFT code for the band gap and the permittivities, and pydefect 0.10.1 for the correction", "known_error": "Only two deep acceptors' levels were checked, which were 0.06 and 0.13 eV deeper than measured; it binds localised holes less deeply than our study in r²SCAN, by up to 2 eV in the widest gaps."}, "notes": ["Charges from +3 to −1 were calculated, in a supercell of 72 atoms whose images lie 9.7 Å apart. There, at one mean-value k-point, away from Γ, VASP relaxed 18 defect structures with PBEsol, and then, with r²SCAN, the best at each charge that the defect held. A relaxation stops, often at its first step in the second functional, once it is predicted to gain under 4 meV more in the first or 8 meV in the second, and that gain is counted. One that runs out of steps may have up to 50 meV left. The size correction (after Kumagai and Oba) uses a static permittivity of 6.9 to 11.0 by axis.", "This Li has no valence electron left to give once the defect's charge is −1, so at +1 the further holes are on the host's atoms. Only the nearest neighbours are listed, so longer bonds may be left out.", "The remaining notes are on the crystal's structure and ground state.", "The gap in r²SCAN is typically 20 to 30% too narrow, by our tests."], "caution": "Some of these results are doubtful; see the notes after them.", "structure": {"cell": {"a": 4.871, "c": 5.461}, "sites": [["Sr", "1a", 0, 0, 0], ["As", "2d", "1/3", "2/3", 0.5], ["O", "6k", 0.3829, 0, 0.31]], "relaxed_in": "r²SCAN", "starting_structure": "a calculated one from the Materials Project"}, "values": {"host_band_gap_eV": 5.59, "stable_charges": [1, -1], "transition_levels": [{"charges": "+1/-1", "above_valence_band_eV": 1.26, "below_conduction_band_eV": 4.33}]}, "ground_state": {"method": "r²SCAN", "program": "our DFT code", "energy_above_hull_meV_per_atom": 0, "magnetic_order": "none"}, "notes_on_the_results": {"notes": ["VASP then ran HSE06 on three of the defect's structures and on the perfect cell, with the atoms held. Those are the states that were stable in r²SCAN or might become so, and the hybrid hasn't tested any other charge. The valence-band top is the perfect cell's highest level, moved by r²SCAN's step from its k-point to the true top, and the gap of 5.6 eV is HSE06's by our DFT code.", "As the Fermi level rises through the gap, the defect's charge goes from +1 to −1. (+1/−1) lies 1.26 eV above the valence-band top and 4.33 eV below the conduction-band bottom. It takes more than one electron at once (negative U), and there the charge 0 lies 0.19 eV higher.", "Counting from the valence-band top, the study from r²SCAN's energies, in the same gap, has (+1/0) unsettled at 0.77 eV; (0/−1) at 1.54 eV. That study's energy at a charge of 0 isn't plain r²SCAN's, whose self-interaction tends to spread a carrier. The trapped hole's energy is taken from its orbital, as calculated in the same structure without that carrier.", "At a charge of −1, it has 3 O at 2.06 Å, where Sr had 6 O at 2.52 Å (of which 3 O are now 3.04 Å away), and lies 0.7 Å off the site. At a charge of +1, it has 3 O at 1.99 to 2.02 Å, where Sr had 6 O at 2.52 Å (of which 3 O are now 2.88 to 3.17 Å away), and lies 0.9 Å off the site, and one O atom has moved 1.2 Å off its site, and two O have formed a bond of 1.52 Å.", "At a charge of +1, HSE06 leaves a force of 0.9 eV/Å, net of any in the perfect cell, on an atom, so that state might gain up to some tenths of an eV by relaxing. With self-interaction taken out, the study in r²SCAN traps a hole 1.54 eV from the valence-band top, at a charge of 0. Methods can differ by half an eV or more on such a carrier, even on one structure.", "HSE06 often makes so wide a gap too narrow, by a few tenths of an eV or, in the widest, by over 2 eV, so levels may lie further from one edge or both than is given, and one just inside the true gap may be missed.", "Another form of this crystal is 1 meV per atom lower, so this one may be unstable to a distortion that this supercell can't hold."]}, "run_times": {"this_property": ["Our DFT code, r²SCAN single point (9 atoms, 96 k-points): 3 s on 4 vCPUs (AMD EPYC 9R45).", "Our DFT code, HSE06 single point with band energies (9 atoms, 4×4×4 k-mesh, bands at 5 k-points): 32 s on 16 vCPUs (Intel Xeon).", "Our DFT code, r²SCAN single point with band energies (9 atoms, 6×6×6 k-mesh, bands at 4 k-points): 6 s on 4 vCPUs (Intel Xeon).", "Our DFT code, r²SCAN DFPT Γ-point phonons, permittivity and Born charges with their ground state (9 atoms, 96 k-points, further k-points of its own for the field's response): 12 s on 16 vCPUs (AMD EPYC).", "pydefect, finite-size charge corrections, 28 runs: 2 to 4 s each on 4 vCPUs, summing to 67 s.", "Its runs, timed or not, include those on the perfect crystal, and the semilocal search for the defect's structures."]}}